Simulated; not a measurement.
{"formula": "RbZn2NpBr8", "space_group": "R-3", "property": "relaxed structure and formation energy", "method": {"name": "r²SCAN+rVV10", "program": "dft", "known_error": "On compounds of Pa to Cm in our tests, with or without rVV10, it missed over 50 measured formation enthalpies by 0.07 to 0.08 eV per atom and 147 volumes by 2.2% on average."}, "notes": ["The values with spin–orbit coupling rest on a further run, with no atom moved and the spins started along c. All the others leave it out. With Pa to Cm we haven't tested the coupling's effect on the formation energy against measurement, and it can differ much between functionals and between programs.", "The hull is built from a list of measured and predicted phases of these elements, in the same method. Most of those were relaxed by a learned potential and then loosely by DFT, which in a few left the potential's cell as it was.", "In our tests the cohesive energies of Th to Cm missed by up to 1 eV per atom.", "A label such as Br1 counts that element's sites, in the structure's order.", "The formation energy is relative to bcc Rb, hcp Zn, α-Np and solid Br₂.", "Our list of phases has no other structure of this formula, so none was compared.", "A partly filled 5f shell has several states in r²SCAN, and a calculation can end in one that is up to 0.1 eV per atom above the lowest, with another gap and another ranking of the magnetic orders.", "The moments on neptunium are the spins alone, without the orbital moment, which opposes the spin and is usually as large or larger. The real moments on neptunium, and their order, may be quite different, or they may vanish.", "Neptunium has no stable isotope, so this crystal is radioactive.", "r²SCAN+rVV10 can choose the wrong magnetic order, or give one to a crystal that really has none."], "caution": "Some of these results are doubtful; see the notes after them.", "values": {"formation_energy_eV_per_atom": -1.45, "energy_above_hull_meV_per_atom": 54, "cohesive_energy_eV_per_atom": 3.2, "band_gap_eV": 1.93, "gap_is_direct": true, "least_direct_gap_eV": 1.93, "density_g_per_cm3": 4.72, "volume_Å3_per_atom": 32.0, "magnetic_order": "ferromagnetic", "kind_of_order_is_decided_in_this_method": false, "net_moment_μB_per_formula_unit": 4.0, "formation_energy_with_spin_orbit_eV_per_atom": -1.428, "band_gap_with_spin_orbit_eV": 1.89, "dimensions_of_bonding": 3, "is_polar": false, "nearest_neighbours_Å": {"Zn–Br": 2.32, "Np–Br": 2.9, "Rb–Br": 3.82}, "neighbours": {"Rb": "12 Br (6 at 3.82 and 6 at 3.89 Å) [RbBr₁₂ cuboctahedron]", "Zn": "4 Br (1 at 2.32 and 3 at 2.44 Å) [ZnBr₄ tetrahedron]", "Np": "6 Br at 2.90 Å [NpBr₆ octahedron]", "Br1": "1 Zn at 2.32 Å and 3 Rb at 3.89 Å", "Br2": "1 Zn at 2.44 Å, 1 Np at 2.90 Å and 1 Rb at 3.82 Å"}, "lowest_mixture_of_other_formulas": [{"formula": "ZnBr2", "space_group": "I4_1/acd", "share_of_atoms": 0.5, "formation_energy_eV_per_atom": -1.011, "structure_is_from": "the Materials Project"}, {"formula": "Rb2NpBr5", "space_group": "Pnma", "share_of_atoms": 0.333, "formation_energy_eV_per_atom": -2.021, "structure_is_by_analogy": true}, {"formula": "NpBr3", "space_group": "P6_3/m", "share_of_atoms": 0.167, "formation_energy_eV_per_atom": -1.952, "structure_is_from": "the Materials Project"}], "energy_above_that_mixture_meV_per_atom": 54}, "structure": {"cell": {"a": 6.732, "c": 29.35}, "sites": [["Rb", "3a", 0, 0, 0], ["Zn", "6c", 0, 0, 0.2557], ["Np", "3b", 0, 0, 0.5], ["Br", "6c", 0, 0, 0.3346], ["Br", "18f", -0.0066, 0.3132, 0.1082]], "relaxed_in": "r²SCAN+rVV10", "before_relaxation": {"source": "a calculated one from the Alexandria database", "space_group": "R-3", "cell": {"a": 6.894, "c": 31.606}, "sites": [["Rb", "3a", 0, 0, 0], ["Zn", "6c", 0, 0, 0.2497], ["Np", "3b", 0, 0, 0.5], ["Br", "6c", 0, 0, 0.3241], ["Br", "18f", 0.0001, 0.3268, 0.1113]]}}, "notes_on_the_results": {"notes": ["DFT reaches this structure both by itself and after a learned potential has taken the relaxation's first steps. No distortion of lower symmetry was looked for, except any that an order of spins or orbitals brings, so the crystal may be unstable against one.", "The lowest orders that were compared lie within 1 meV per magnetic atom of each other, so in this method the crystal would order only below about 10 K, if at all, unless other pairs of spins couple more strongly.", "Through its 4 Br, Zn shares corners with 3 Np. Through its 6 Br, Np shares corners with 6 Zn. That count leaves out Rb.", "The magnetic order is undecided, since the lowest states are too close to rank with confidence.", "The band gap is direct, at Γ. Both edges of the gap belong to the majority spin. The conduction bands are as low at the zone-boundary point k = (0, 0, 1.5), to within 0.01 eV. r²SCAN puts the filled 5f levels of neptunium too high and the empty ones too low, so the real gap may be much wider than r²SCAN's, as it was by 1.5 to 2 eV in our tests of three dioxides. Here k is in the reciprocal axes of the conventional cell."]}, "run_times": {"relaxation_and_ground_state": ["The learned potential PET-OMat, first guess at the structure, which DFT may not use (12 atoms): 12 s on 4 vCPUs (Intel Xeon).", "r²SCAN+rVV10 single point, 3 runs (12 atoms, spin-polarised): from 56 s (32 k-points, light settings) to 3.1 min (25 k-points) on 4 vCPUs (Intel Xeon), summing to 6.5 min.", "r²SCAN+rVV10 single point, 11 runs (spin-polarised): from 16 s (12 atoms, 128 k-points, light settings) to 3.0 min (24 atoms, 64 k-points) on 16 vCPUs, summing to 10 min.", "r²SCAN+rVV10 relaxation, 4 runs (12 atoms, spin-polarised): from 40 s (25 k-points, 2 steps) to 8.6 min (25 k-points, 14 steps) on 16 vCPUs (Intel Xeon), summing to 12 min.", "r²SCAN+rVV10 single point with band energies, 3 runs (12 atoms, spin-polarised): from 45 s (128 k-points, bands at 51 k-points) to 66 s (128 k-points, bands at 30 k-points) on 16 vCPUs (Intel Xeon), summing to 2.6 min.", "r²SCAN+rVV10+SOC single point with band energies (12 atoms, 25 k-points, bands at 13 k-points): 1.8 min on 16 vCPUs (Intel Xeon).", "Together these used 7.7 vCPU-hours."]}}